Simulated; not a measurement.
{"formula": "Bi2CoPtO8", "space_group": "Cmmm", "property": "altermagnetism and spin splitting", "method": {"name": "r²SCAN+U (U = 2.3 eV on Co)", "program": "dft", "known_error": "Its classing of a given order agreed with a second analysis for all 137 antiferromagnets in our tests, so it is as sure as the calculated order and structure."}, "notes": ["In the calculated order, spins are opposed in half of the Co–Co pairs at 4.69 Å and in all at 6.60 Å. The real crystal's pattern can be another.", "The values leave out spin–orbit coupling.", "The remaining notes are on the crystal's structure and ground state.", "The ground state's two gaps alone don't show whether spin–orbit coupling has inverted the bands.", "r²SCAN+U can choose the wrong magnetic order, or give one to a crystal that really has none."], "caution": "The crystal's structure or ground state is in some doubt; see the notes after the results.", "structure": {"cell": {"a": 6.598, "b": 6.66, "c": 6.672}, "sites": [["Bi", "4k", 0, 0, 0.247], ["Co", "2b", 0.5, 0, 0], ["Pt", "2c", 0.5, 0, 0.5], ["O", "4i", 0, 0.2026, 0], ["O", "4j", 0, 0.2022, 0.5], ["O", "8o", 0.3169, 0, 0.2579]], "relaxed_in": "r²SCAN+U (U = 2.3 eV on Co)", "starting_structure": "a calculated one from the Alexandria database"}, "values": {"is_altermagnet": false, "largest_spin_moment_within_a_sphere_μB": 2.5}, "ground_state": {"method": "r²SCAN+U", "program": "dft", "energy_above_hull_meV_per_atom": 84, "magnetic_order": "antiferromagnetic"}, "notes_on_the_results": {"notes": ["It isn't an altermagnet, since a translation takes one spin's atoms to the other's, which makes the two spins' bands the same at every k-point. None of the orders that were searched is one.", "The remaining notes are on the crystal's structure and ground state.", "The crystal's relaxation began in space group P2/m with 12 atoms in the primitive cell, and ended within 0.03 Å of the higher symmetry of space group Cmmm.", "The crystal comes out as a metal with its U, which suits insulators: a U favours moments, and an order of charges or orbitals that would open a gap can be missed."]}}